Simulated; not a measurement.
{"formula": "Mg4Pd2Sn5", "space_group": "P2/m", "property": "relaxed structure and formation energy", "method": {"name": "r²SCAN", "program": "dft", "known_error": "On alloys and other crystals with few anions or none in our tests, it missed measured formation enthalpies by 0.05 eV per atom and volumes by 1.5% on average. Its competing phases and elements may have used any of our builds. Put on one zero, their energies agreed within 0.13 meV per atom in nine of ten, but about one magnetic run in fifty ended in another state."}, "notes": ["A learned potential took the relaxation's first steps, and DFT finished it. No distortion of lower symmetry was looked for, except any that an order of spins or orbitals brings, so the crystal may be unstable against one.", "The values with spin–orbit coupling rest on a further run, with no atom moved. All the others leave it out.", "The hull is built from a list of measured and predicted phases of these elements, in the same method. Most of those were relaxed by a learned potential and then loosely by DFT, which in a few left the potential's cell as it was.", "In our tests the cohesive energies of 22 transition metals missed by 0.4 eV per atom on average, and a compound carries its elements' errors in proportion.", "The states at the Fermi level are averaged over about 0.1 eV.", "A label such as Mg1 counts that element's sites, in the structure's order.", "The formation energy is relative to hcp Mg, fcc Pd (ferromagnetic in r²SCAN, unlike the real metal; the moments lower that metal by about 10 meV per Pd atom) and grey Sn.", "Our list of phases has no other structure of this formula, so none was compared.", "r²SCAN puts grey tin, the reference for Sn, about 0.1 eV per atom too far below white tin, the metal (against the real difference in Mehl et al., arXiv:2010.07168). So a metal's formation energy can be about 0.1 eV too high for each Sn atom, as our fit to measured intermetallics also finds, with a wide scatter. That changes its energy above the hull only where elemental Sn is a competing phase."], "structure": {"cell": {"a": 7.586, "b": 3.264, "c": 9.563, "beta": 92.06}, "sites": [["Mg", "2m", 0.2935, 0, 0.1486], ["Mg", "2m", 0.3045, 0, 0.5698], ["Pd", "2n", 0.4118, 0.5, 0.3586], ["Sn", "1b", 0, 0.5, 0], ["Sn", "2n", 0.0422, 0.5, 0.3399], ["Sn", "2n", 0.362, 0.5, 0.863]], "relaxed_in": "r²SCAN", "before_relaxation": {"source": "a calculated one from the Alexandria database", "space_group": "P2/m", "cell": {"a": 7.644, "b": 3.346, "c": 9.503, "beta": 93.09}, "sites": [["Mg", "2m", 0.297, 0, 0.1491], ["Mg", "2m", 0.3041, 0, 0.5697], ["Pd", "2n", 0.4119, 0.5, 0.3597], ["Sn", "1b", 0, 0.5, 0], ["Sn", "2n", 0.04, 0.5, 0.3381], ["Sn", "2n", 0.3605, 0.5, 0.8628]]}}, "values": {"formation_energy_eV_per_atom": -0.29, "energy_above_hull_meV_per_atom": 81, "cohesive_energy_eV_per_atom": 3.14, "band_gap_eV": 0.0, "states_at_fermi_level_per_eV_per_atom": 0.37, "unenhanced_sommerfeld_coefficient_mJ_per_K2_per_mol_of_atoms": 0.86, "density_g_per_cm3": 6.34, "volume_Å3_per_atom": 21.51, "magnetic_order": "none", "formation_energy_with_spin_orbit_eV_per_atom": -0.288, "band_gap_with_spin_orbit_eV": 0.0, "states_at_fermi_level_with_spin_orbit_per_eV_per_atom": 0.37, "dimensions_of_bonding": 3, "is_polar": false, "nearest_neighbours_Å": {"Mg–Pd": 2.72, "Pd–Sn": 2.77, "Mg–Sn": 3.07}, "neighbours": {"Mg1": "2 Pd at 2.72 Å (74° apart), 8 Sn at 3.07 to 3.24 Å and 2 Mg at 3.26 Å", "Mg2": "4 Pd (2 at 2.74 and 2 at 2.77 Å), 6 Sn (2 at 3.24, 2 at 3.26 and 2 at 3.34 Å) and 3 Mg (2 at 3.26 and 1 at 3.30 Å)", "Pd": "6 Mg (2 at 2.72, 2 at 2.74 and 2 at 2.77 Å), 2 Sn at 2.77 and 2.80 Å and 3 Pd (1 at 2.97 and 2 at 3.26 Å)", "Sn1": "4 Mg at 3.07 Å and 6 Sn (2 at 3.09 and 4 at 3.26 Å)", "Sn2": "1 Pd at 2.80 Å, 6 Mg (2 at 3.15, 2 at 3.24 and 2 at 3.34 Å) and 5 Sn (1 at 3.15, 3 at 3.26 and 1 at 3.57 Å)", "Sn3": "1 Pd at 2.77 Å, 5 Sn at 3.09 to 3.57 Å and 6 Mg (2 at 3.09, 2 at 3.24 and 2 at 3.26 Å)"}, "lowest_mixture_of_other_formulas": [{"formula": "MgPdSn", "space_group": "F-43m", "share_of_atoms": 0.545, "formation_energy_eV_per_atom": -0.55, "structure_is_from": "OQMD"}, {"formula": "Mg2Sn", "space_group": "Fm-3m", "share_of_atoms": 0.273, "formation_energy_eV_per_atom": -0.26, "structure_is_from": "the Materials Project"}, {"formula": "Sn", "share_of_atoms": 0.182}], "energy_above_that_mixture_meV_per_atom": 81}, "notes_on_the_results": {"notes": ["The relaxed crystal is itself among the listed phases, one from Alexandria.", "No moments survive from a start with parallel spins."]}, "run_times": {"relaxation_and_ground_state": ["The learned potential PET-MAD, first guess at the structure, which DFT may not use (11 atoms): 13 s on 4 vCPUs (AMD EPYC).", "r²SCAN single point, 2 runs (11 atoms): 12 s (144 k-points, light settings) and 23 s (48 k-points, spin-polarised) on 4 vCPUs (AMD EPYC).", "r²SCAN single point, 2 runs (11 atoms): 8 s (144 k-points, spin-polarised, light settings) and 14 s (360 k-points) on 16 vCPUs (AMD EPYC).", "r²SCAN relaxation, 2 runs (11 atoms, 6 steps): 13 s (160 k-points) and 22 s (360 k-points) on 16 vCPUs (AMD EPYC).", "r²SCAN single point with band energies (11 atoms, 192 k-points, bands at 257 k-points): 14 s on 16 vCPUs (AMD EPYC).", "r²SCAN single point with density of states (11 atoms, 108 k-points, 864-point k-mesh for the density of states): 12 s on 16 vCPUs (AMD EPYC).", "r²SCAN+SOC single point with density of states (11 atoms, 108 k-points, 864-point k-mesh for the density of states): 53 s on 16 vCPUs (AMD EPYC).", "Together these used 39 vCPU-minutes."]}}